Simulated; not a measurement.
{"formula": "Ba3GaSb3", "space_group": "Pnma", "property": "relaxed structure and formation energy", "method": {"name": "r²SCAN+rVV10", "program": "dft"}, "notes": ["A learned potential took the relaxation's first steps, and DFT finished it. No distortion of lower symmetry was looked for, except any that an order of spins or orbitals brings, so the crystal may be unstable against one.", "The values with spin–orbit coupling rest on a further run, with no atom moved. All the others leave it out.", "The hull is built from a list of measured and predicted phases of these elements, in the same method. Most of those were relaxed by a learned potential and then loosely by DFT, which in a few left the potential's cell as it was.", "A label such as Ba1 counts that element's sites, in the structure's order.", "The formation energy is relative to bcc Ba, α-Ga and rhombohedral Sb.", "Without spin–orbit coupling, a narrow gap in r²SCAN+rVV10 of a compound of Sb, Te, Hg or Tl can be too wide as well as too narrow.", "With spin–orbit coupling a gap in r²SCAN+rVV10 is usually too narrow, so it needn't be nearer the real one than the gap without."], "caution": "Some of these results are doubtful; see the notes after them.", "values": {"formation_energy_eV_per_atom": -1.123, "energy_above_hull_meV_per_atom": 0, "cohesive_energy_eV_per_atom": 3.71, "band_gap_eV": 0.57, "gap_is_direct": true, "least_direct_gap_eV": 0.57, "density_g_per_cm3": 5.25, "volume_Å3_per_atom": 38.27, "magnetic_order": "none", "formation_energy_with_spin_orbit_eV_per_atom": -1.125, "band_gap_with_spin_orbit_eV": 0.38, "least_direct_gap_with_spin_orbit_eV": 0.38, "dimensions_of_bonding": 3, "is_polar": false, "nearest_neighbours_Å": {"Ga–Sb": 2.72, "Ba–Ga": 3.35, "Ba–Sb": 3.48}, "neighbours": {"Ba1 and Ba2": "6 Sb at 3.48 to 3.68 Å and 2 Ga at 3.51 Å", "Ba3 and Ba4": "1 Ga at 3.35 to 3.37 Å and 6 Sb at 3.53 to 3.76 Å", "Ga": "4 Sb (2 at 2.72, 1 at 2.74 and 1 at 2.76 Å) and 4 Ba (1 at 3.35, 1 at 3.37 and 2 at 3.51 Å)", "Sb1 and Sb2": "2 Ga at 2.74 to 2.76 Å (83 to 84° apart) and 6 Ba at 3.54 to 3.76 Å", "Sb3 and Sb4": "1 Ga at 2.72 Å and 6 Ba at 3.48 to 3.63 Å"}, "shortest_distances_of_other_pairs_Å": {"Ga–Ga": 3.67}, "lowest_mixture_of_other_formulas": [{"formula": "Ba7Ga4Sb9", "space_group": "Pmmn", "share_of_atoms": 0.544, "formation_energy_eV_per_atom": -0.967, "structure_is_from": "the Materials Project"}, {"formula": "Ba5Sb4", "space_group": "Cmce", "share_of_atoms": 0.413, "formation_energy_eV_per_atom": -1.316, "structure_is_from": "the Materials Project"}, {"formula": "BaGa4", "space_group": "I4/mmm", "share_of_atoms": 0.043, "formation_energy_eV_per_atom": -0.527, "structure_is_from": "the Materials Project"}], "energy_above_that_mixture_meV_per_atom": -30}, "measured": ["Measured: density 5.28 g/cm³ (orthorhombic, calculated from X-ray cell)."], "structure": {"cell": {"a": 14.139, "b": 21.175, "c": 7.158}, "sites": [["Ba", "4c", 0.0165, 0.25, 0.176], ["Ba", "4c", 0.2346, 0.25, 0.6995], ["Ba", "8d", 0.0094, 0.0768, 0.7708], ["Ba", "8d", 0.2378, 0.0768, 0.3048], ["Ga", "8d", 0.1264, 0.6634, 0.5153], ["Sb", "4c", 0.2681, 0.25, 0.209], ["Sb", "4c", 0.4809, 0.25, 0.8195], ["Sb", "8d", 0.0126, 0.5897, 0.7304], ["Sb", "8d", 0.241, 0.5898, 0.3014]], "relaxed_in": "r²SCAN+rVV10", "before_relaxation": {"source": "a calculated one from the Materials Project", "space_group": "Pnma", "cell": {"a": 14.264, "b": 21.391, "c": 7.217}, "sites": [["Ba", "4c", 0.0163, 0.25, 0.1758], ["Ba", "4c", 0.2347, 0.25, 0.699], ["Ba", "8d", 0.0091, 0.0765, 0.7703], ["Ba", "8d", 0.2378, 0.0764, 0.3047], ["Ga", "8d", 0.1266, 0.6633, 0.5152], ["Sb", "4c", 0.2687, 0.25, 0.2071], ["Sb", "4c", 0.4802, 0.25, 0.8212], ["Sb", "8d", 0.0129, 0.5901, 0.73], ["Sb", "8d", 0.241, 0.5901, 0.3022]]}}, "notes_on_the_results": {"notes": ["With a gap as narrow as this crystal's, r²SCAN+rVV10 can put the wrong valley lowest, as it does in Ge.", "Another structure of this formula, one built by analogy with a form of Ba₃AlSb₃, in space group Cmce, lies 1 meV per atom above the crystal, which counts as a tie, and has nearly the same volume.", "The relaxed crystal is itself among the listed phases, one from the Materials Project, and the Materials Project or the COD lists a sample in its space group.", "No moments survive from a start with parallel spins.", "The band gap is direct, at Γ.", "Its band edges weren't searched for again with spin–orbit coupling, so its gap with that may be too wide."], "on_the_method": {"known_error": "On compounds with a large volume per atom in our tests, it missed measured formation enthalpies by 0.06 eV per atom and volumes by 1.7% on average. Its competing phases and elements may have used any of our builds. Put on one zero, their energies agreed within 0.13 meV per atom in nine of ten, but about one magnetic run in fifty ended in another state."}}, "run_times": {"relaxation_and_ground_state": ["The learned potential PET-MAD, first guess at the structure, which DFT may not use (56 atoms): 17 s on 4 vCPUs (AMD EPYC).", "r²SCAN+rVV10 single point (56 atoms, 6 k-points, spin-polarised): 4 s on one H100 GPU.", "r²SCAN+rVV10 single point (56 atoms, 6 k-points): 50 s on 4 vCPUs (AMD EPYC).", "r²SCAN+rVV10 relaxation, 2 runs (56 atoms): 55 s (30 k-points, 2 steps) and 57 s (8 k-points, 5 steps) on 16 vCPUs (AMD EPYC).", "r²SCAN+rVV10 single point with band energies (56 atoms, 12 k-points, bands at 39 k-points): 6 s on one H100 GPU.", "r²SCAN+rVV10 single point with band energies (56 atoms, 12 k-points, bands at 4 k-points): 97 s on 4 vCPUs (Intel Xeon 6975P-C).", "r²SCAN+rVV10+SOC single point with band energies (56 atoms, 6 k-points, bands at 13 k-points): 3.0 min on 16 vCPUs (AMD EPYC).", "Together these used 89 vCPU-minutes and 10 s of an H100."]}}